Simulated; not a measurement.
{"formula": "Li7NbO6", "space_group": "R3", "property": "point defect", "of": {"defect": "W on Nb's site"}, "method": {"name": "DD-RSH-CAM supercell at one k-point, with the atoms held where r²SCAN left them after a search in PBEsol, and corrected for its size", "program": "VASP 6.6.1, with our DFT code for the band gap and the permittivities, and pydefect 0.10.1 for the correction", "known_error": "Seventeen donors' levels were 0.19 eV from measured ones on average, but the six deeper than 0.1 eV were 0.4 off and the worst 1.7."}, "notes": ["Charges from +1 to −1 were calculated, in a supercell of 84 atoms whose images lie 9.7 Å apart. There, at one mean-value k-point, away from Γ, VASP relaxed eleven defect structures with PBEsol, and then, with r²SCAN, the best at each charge that the defect held. A relaxation stops, often at its first step in the second functional, once it is predicted to gain under 4 meV more in the first or 8 meV in the second, and that gain is counted. One that runs out of steps may have up to 50 meV left. The size correction (after Kumagai and Oba) uses a static permittivity of 12.5 to 15.8 by axis.", "Where W has a partly filled d or f shell, its levels are less sure, since its structures and spins come from semilocal functionals, and a hybrid too can misplace such a shell.", "Each charge's spin was chosen at a k-point that splits degenerate levels, and in PBEsol unless another came close there, so a higher one may be the true one. Only the nearest neighbours are listed, so longer bonds may be left out.", "The remaining notes are on the crystal's structure and ground state.", "In a wide-gap oxide of Ti, V, Nb, Ta, Mo or W, the gap in r²SCAN is typically 0 to 15% below the measured edge of absorption, by our tests."], "caution": "Some of these results are doubtful; see the notes after them.", "values": {"host_band_gap_eV": 7.27, "stable_charges": [1, 0, -1], "transition_levels": [{"charges": "+1/0", "above_valence_band_eV": 4.58, "below_conduction_band_eV": 2.69}, {"charges": "0/-1", "above_valence_band_eV": 5.58, "below_conduction_band_eV": 1.69}]}, "structure": {"cell": {"a": 5.516, "c": 14.576}, "sites": [["Li", "3a", 0, 0, 0], ["Li", "9b", 0.0065, 0.3886, 0.4619], ["Li", "9b", 0.0151, 0.7278, 0.5645], ["Nb", "3a", 0, 0, 0.3477], ["O", "9b", 0.0486, 0.6771, 0.095], ["O", "9b", 0.0549, 0.3531, 0.932]], "relaxed_in": "r²SCAN", "starting_structure": "a calculated one from the Materials Project"}, "ground_state": {"method": "r²SCAN", "program": "our DFT code", "energy_above_hull_meV_per_atom": 39, "magnetic_order": "none"}, "notes_on_the_results": {"notes": ["The perfect crystal gains by a distortion that a defect or a carrier set off in another calculation, so it is probably unstable at 0 K, and these numbers are for the undistorted form.", "VASP then ran DD-RSH-CAM on three of the defect's structures and on the perfect cell, with the atoms held. Those are the states that were stable in r²SCAN or might become so, with any other spin that lay lowest in PBEsol but that neither of the two could hold, and the hybrid hasn't tested any other charge. The valence-band top is the perfect cell's highest level, moved by r²SCAN's step from its k-point to the true top, and the gap of 7.3 eV is DD-RSH-CAM's by our DFT code. DD-RSH-CAM's share of exact exchange falls from 100% at short range to 30% at long range, which is the inverse of the crystal's electronic permittivity, and is half way between at 0.4 Å. Where a band edge is made of d levels whose shell isn't full, DD-RSH-CAM's gap can be far too wide: by 1 to 3 eV in the monoxides from MnO to NiO (Liu et al., 2020, J. Phys.: Condens. Matter 32, 015502). In our tests it is 0.7 eV too wide in TiO₂, whose shell is empty, and in LiCoO₂, whose cobalt has no moment, it is 6.5 eV where HSE06 gives 4.2.", "As the Fermi level rises through the gap, the defect's charge goes from +1 to 0, then −1. (+1/0) lies 4.58 eV above the valence-band top and 2.69 eV below the conduction-band bottom. (0/−1) lies 5.58 eV above the valence-band top and 1.69 eV below the conduction-band bottom.", "Counting from the valence-band top, the study from r²SCAN's energies, in HSE06's gap of 5.4 eV, has (+1/0) at 3.89 eV; (0/−1) at 4.72 eV. That puts (+1/0) 1.47 eV and (0/−1) 0.64 eV below HSE06's conduction-band bottom.", "At a charge of +1, it has 6 O at 1.93 to 1.96 Å, where Nb had 6 O at 1.98 to 2.03 Å. At a charge of 0, with one unpaired electron and 84% of the atoms' spin on one W, it has 6 O at 1.94 to 2.06 Å, where Nb had 6 O at 1.98 to 2.03 Å. At a charge of −1, with two unpaired electrons and 89% of the atoms' spin on one W, it has 6 O at 2.02 to 2.07 Å, where Nb had 6 O at 1.98 to 2.03 Å.", "At a charge of −1, DD-RSH-CAM leaves a force of 0.9 eV/Å, net of any in the perfect cell, on an atom, so that state might gain up to some tenths of an eV by relaxing.", "In the study in r²SCAN, the last electron at a charge of −1 is bound hardly more deeply, if at all, than one that traps itself in the perfect crystal, which gains 0.83 eV with its self-interaction avoided. So it may belong or pass to the host, and that charge may not be stable."]}, "run_times": {"this_property": ["Our DFT code, r²SCAN DFPT permittivity and Born charges with their ground state (14 atoms, 4×4×4 k-mesh, further k-points of its own for the field's response): 9 s on 16 vCPUs (AMD EPYC).", "Our DFT code, RPA@r²SCAN dielectric matrix at one q-point with its ground state (14 atoms, 4 k-points, 1,149 empty bands, 150 eV screening cutoff): 10 s on 16 vCPUs (AMD EPYC).", "Our DFT code, DD-RSH-CAM single point (14 atoms, 50 k-points): 24 s on 16 vCPUs (AMD EPYC).", "Our DFT code, DD-RSH-CAM's screened stand-in single point with band energies (14 atoms, 50 k-points, bands at 4 k-points): 39 s on 16 vCPUs (AMD EPYC).", "Our DFT code, r²SCAN single point (14 atoms, 4×4×4 k-mesh): 5 s on 4 vCPUs (Intel Xeon Platinum 8124M).", "Our DFT code, HSE06 single point with band energies (14 atoms, 50 k-points, bands at 4 k-points): 50 s on 16 vCPUs (Intel Xeon).", "Our DFT code, r²SCAN single point with band energies (14 atoms, 196 k-points, bands at 4 k-points): 6 s on 4 vCPUs (AMD EPYC 9R45).", "Our DFT code, r²SCAN DFPT Γ-point phonons, permittivity and Born charges with their ground state (14 atoms, 4×4×4 k-mesh, further k-points of its own for the field's response): 20 s on 16 vCPUs (AMD EPYC).", "pydefect, finite-size charge corrections, 13 runs: 2 to 3 s each on 4 vCPUs, summing to 33 s.", "Its runs, timed or not, include those on the perfect crystal, and the semilocal search for the defect's structures."]}}